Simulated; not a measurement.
{"formula": "LaY3S6", "space_group": "P2_1/m", "property": "Raman spectrum", "method": {"name": "harmonic modes at Γ, from force constants, Born charges and Raman tensors by perturbation theory in r²SCAN, with Placzek's formula for a powder's areas at 532 nm and 300 K, off resonance", "program": "The DFT code, with our own scripts for the modes, their symmetries and their areas", "known_error": "In our tests on 40 insulators, half of 110 measured Raman lines were met within 1.4%, and nine in ten within 7%; the line of largest area was the one that is measured strongest in 8 of 10 crystals (whose spectra we took from memory), and no efficiency was set against a measured one."}, "notes": ["Strongest means of largest area. Widths aren't calculated, and a narrow line may stand taller.", "Only a few kinds of bond are examined in naming a mode's motion, so it may also stretch others.", "The remaining notes are on the crystal's structure and ground state.", "The gap in r²SCAN is typically 20 to 30% too narrow, by our tests."], "caution": "Some of these results are doubtful; see the notes after them.", "values": {"lines_allowed_by_symmetry": 30, "strongest_line_cm-1": 267, "strongest_line_percent_of_area": 13, "strongest_line_efficiency_1e-9_per_cm_per_sr": 170, "total_efficiency_1e-9_per_cm_per_sr": 1300, "lines": [{"frequency_cm-1": 72, "symmetry": "Ag", "area_percent_of_strongest": 31, "kinetic_energy_and_motion": "Y 47%, La 38%, S 15%"}, {"frequency_cm-1": 75, "symmetry": "Bg", "area_percent_of_strongest": 11, "kinetic_energy_and_motion": "La 78%"}, {"frequency_cm-1": 79, "symmetry": "Bg", "area_percent_of_strongest": 23, "kinetic_energy_and_motion": "Y 72%, S 19%"}, {"frequency_cm-1": 88, "symmetry": "Bg", "area_percent_of_strongest": 10, "kinetic_energy_and_motion": "Y 75%, S 18%"}, {"frequency_cm-1": 89, "symmetry": "Ag", "area_percent_of_strongest": 3, "kinetic_energy_and_motion": "Y 68%, S 19%"}, {"frequency_cm-1": 96, "symmetry": "Bg", "area_percent_of_strongest": 12, "kinetic_energy_and_motion": "Y 83%"}, {"frequency_cm-1": 99, "symmetry": "Ag", "area_percent_of_strongest": 13, "kinetic_energy_and_motion": "Y 53%, La 30%, S 17%"}, {"frequency_cm-1": 115, "symmetry": "Ag", "area_percent_of_strongest": 10, "kinetic_energy_and_motion": "Y 43%, La 34%, S 22%"}, {"frequency_cm-1": 136, "symmetry": "Ag", "area_percent_of_strongest": 17, "kinetic_energy_and_motion": "La 46%, Y 41%"}, {"frequency_cm-1": 149, "symmetry": "Ag", "area_percent_of_strongest": 4, "kinetic_energy_and_motion": "Y 71%, S 18%"}, {"frequency_cm-1": 154, "symmetry": "Ag", "area_percent_of_strongest": 44, "kinetic_energy_and_motion": "Y 63%, S 27%"}, {"frequency_cm-1": 161, "symmetry": "Ag", "area_percent_of_strongest": 43, "kinetic_energy_and_motion": "S 80%, Y 18%"}, {"frequency_cm-1": 189, "symmetry": "Ag", "area_percent_of_strongest": 37, "kinetic_energy_and_motion": "S 57%, Y 37%"}, {"frequency_cm-1": 199, "symmetry": "Bg", "area_percent_of_strongest": 28, "kinetic_energy_and_motion": "S 92%; stretches Y–S"}, {"frequency_cm-1": 202, "symmetry": "Ag", "area_percent_of_strongest": 57, "kinetic_energy_and_motion": "S 73%, Y 24%"}, {"frequency_cm-1": 209, "symmetry": "Bg", "area_percent_of_strongest": 17, "kinetic_energy_and_motion": "S 97%; stretches Y–S"}, {"frequency_cm-1": 214, "symmetry": "Bg", "area_percent_of_strongest": 5, "kinetic_energy_and_motion": "S 91%; stretches Y–S"}, {"frequency_cm-1": 220, "symmetry": "Ag", "area_percent_of_strongest": 11, "kinetic_energy_and_motion": "S 81%, Y 18%"}, {"frequency_cm-1": 220, "symmetry": "Ag", "area_percent_of_strongest": 38, "kinetic_energy_and_motion": "S 80%, Y 20%; stretches Y–S"}, {"frequency_cm-1": 223, "symmetry": "Bg", "area_percent_of_strongest": 18, "kinetic_energy_and_motion": "S 90%; stretches Y–S"}, {"frequency_cm-1": 231, "symmetry": "Ag", "area_percent_of_strongest": 25, "kinetic_energy_and_motion": "S 86%"}, {"frequency_cm-1": 241, "symmetry": "Ag", "area_percent_of_strongest": 15, "kinetic_energy_and_motion": "S 82%, Y 18%"}, {"frequency_cm-1": 247, "symmetry": "Bg", "area_percent_of_strongest": 20, "kinetic_energy_and_motion": "S 84%, Y 16%; stretches Y–S"}, {"frequency_cm-1": 250, "symmetry": "Bg", "area_percent_of_strongest": 29, "kinetic_energy_and_motion": "S 87%; stretches Y–S"}, {"frequency_cm-1": 250, "symmetry": "Ag", "area_percent_of_strongest": 26, "kinetic_energy_and_motion": "S 94%; stretches Y–S"}, {"frequency_cm-1": 267, "symmetry": "Ag", "area_percent_of_strongest": 100, "kinetic_energy_and_motion": "S 80%, Y 18%; stretches Y–S"}, {"frequency_cm-1": 292, "symmetry": "Ag", "area_percent_of_strongest": 48, "kinetic_energy_and_motion": "S 87%; stretches Y–S"}, {"frequency_cm-1": 302, "symmetry": "Ag", "area_percent_of_strongest": 16, "kinetic_energy_and_motion": "S 90%; stretches Y–S"}, {"frequency_cm-1": 335, "symmetry": "Ag", "area_percent_of_strongest": 31, "kinetic_energy_and_motion": "S 90%; stretches Y–S"}, {"frequency_cm-1": 344, "symmetry": "Ag", "area_percent_of_strongest": 25, "kinetic_energy_and_motion": "S 88%; stretches Y–S"}], "optical_modes_by_where_symmetry_allows_them": {"Raman": "20Ag + 10Bg", "infrared": "9Au + 18Bu"}, "mean_electronic_permittivity": 6.19}, "structure": {"cell": {"a": 11.122, "b": 4.021, "c": 11.392, "beta": 108.75}, "sites": [["La", "2e", 0.0506, 0.25, 0.1949], ["Y", "2e", 0.1614, 0.25, 0.5876], ["Y", "2e", 0.4439, 0.25, 0.333], ["Y", "2e", 0.6794, 0.25, 0.0016], ["S", "2e", 0.1196, 0.25, 0.9628], ["S", "2e", 0.3938, 0.25, 0.5571], ["S", "2e", 0.4776, 0.25, 0.1109], ["S", "2e", 0.7315, 0.25, 0.7709], ["S", "2e", 0.8031, 0.25, 0.2514], ["S", "2e", 0.9179, 0.25, 0.5925]], "relaxed_in": "r²SCAN", "starting_structure": "a calculated one from the Materials Project"}, "ground_state": {"method": "r²SCAN", "program": "dft", "energy_above_hull_meV_per_atom": 0, "magnetic_order": "none"}, "notes_on_the_results": {"notes": ["In the vibration at 267 cm⁻¹, with the largest move of an atom taken as 0.1 Å, the first-order changes of length include −0.06 to +0.08 Å for Y–S (2.66 to 2.94 Å long, and changing most at 2.70) and −0.03 to +0.04 Å for La–S (2.94 to 3.08 Å long, and changing most at 3.02).", "For the three strongest lines, the sites with at least 15% of the kinetic energy are: S3 (41%) and Y3 (15%) in the Ag line at 267 cm⁻¹; S4 (26%) and S2 (23%) in the Ag line at 202 cm⁻¹; S2 (22%), S6 (21%) and S4 (18%) in the Ag line at 292 cm⁻¹. An element's sites are numbered in the structure's order.", "With a least direct gap of only 1.42 eV in r²SCAN, the Raman strengths are rough, and in our test a gap of 1.2 eV gave ZnO the wrong strongest line. They grow fast as a gap narrows, so any error in the gap shows in them, and a laser of 2.33 eV that is near the real gap, or above it, gives other strengths, by resonance.", "A separate calculation of its harmonic spectrum, by frozen waves, found no imaginary mode at its own wavevectors."]}, "run_times": {"this_property": ["r²SCAN DFPT Γ-point phonons, permittivity and Born charges with their ground state (20 atoms, 48 k-points, further k-points of its own for the field's response): 2.0 min on 16 vCPUs (AMD EPYC).", "r²SCAN DFPT Raman tensors and χ⁽²⁾ with their ground state (20 atoms, 24 k-points, 144-point k-mesh for the density and further k-points of its own for the field's response): 7.1 min on 16 vCPUs (Intel Xeon).", "Together these used 2.4 vCPU-hours."]}}